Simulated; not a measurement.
{"property": "XPS core-level shifts at a defect", "host": "silicon", "formula": "Si", "space_group": "Fd-3m", "defect": "an interstitial Au", "symbol": "Au_i(+1)", "charge": 1, "series": ["Core-level shifts of Au in silicon", "Core-level shifts of the host's atoms around an interstitial guest in silicon"], "method": "Every value is calculated by DFT, and not measured, in the plane-wave PAW program VASP 6.6.1. The cell has 216 sites, on a lattice from r²SCAN in our DFT code, with one mean-value k-point, a cutoff of 320 eV and the PAW files Au and Si_GW. The start is the lowest state of this charge in an earlier search of many sites, shapes and spins, in r²SCAN and HSE06. Its relaxation is in the meta-GGA r²SCAN, as a closed shell. That state's bonds, charges and core levels are used to choose at most three atoms, within 5.5 Å of the defect. On that structure, r²SCAN, the screened hybrid HSE06 and the GGA PBEsol give each one's binding energy as the difference of two total energies (ΔSCF), without and with a whole core hole. Its electron leaves the cell, the valence electrons relax, and the atoms and the other core electrons are held. The hole has no spin, and there is no spin–orbit coupling. Such an energy holds a constant of the PAW file, so only its shift is given, from a reference in the same supercell. Our own code aligns each cell with the perfect one by its far atoms' core levels, and takes out the potential of a charged defect's images, as Kumagai and Oba's point charges (Phys. Rev. B 89, 195205) in the crystal's calculated static permittivity. The warm-ups start from neutral atoms' density, which in a charged cell draws a harmless warning from VASP's mixer (BRMIX).", "definitions": "A positive shift is to a higher binding energy. It's that between two peaks of one sample, with one Fermi level, in the limit of few defects. A defect that moves the Fermi level also moves all the peaks together, which isn't counted. A charged defect's own potential is counted, with no screening by free carriers or by a nearby defect of the other sign. The initial-state part is from the Kohn–Sham core level in the ground state, and the screening part is the rest, which is negative where the electrons screen the hole better than at the reference. The final state is the one that an SCF with a closed shell reached, and there are no satellites, widths or intensities. Few atoms lie beside a dilute defect, so a shift doesn't show that its peak could be seen. A small v is a vacancy.", "lab_check": "This method missed its lab check, whose mark was a mean miss of 25%. On 36 shifts of a host's atom with one or two known bonds changed, r²SCAN's mean miss was 0.63 eV, or 56% of the measured shifts' mean size (59% in HSE06 and 52% in PBEsol). Of the 34 that were measured at 0.3 eV or more, it gave 33 the right sign and 1 almost no shift, but it gave the smaller shift of Si–H in silicon the wrong sign. All are lines of O, C, Si, Ge or As, so no metal's line was checked, and none was measured at a lone defect in a bulk crystal. They are of the same bond at a surface, at an interface or in a film, where its strain, screening and charge differ. Our shift was too large in 13 of the 14 where our defect was charged (mostly O–H), and too small in 15 of the 22 where it was neutral. On 6 shifts between two forms of a guest, mostly in heavily doped or implanted samples, r²SCAN's mean miss was 2.55 eV (89%), with every sign right. Most of that miss is from two shifts in SiO₂ between forms of opposite charge, which it made about 2.5 times too large.", "known_error": "In our tests in r²SCAN, a cell about twice as large moved 35 shifts at 16 charged defects by a mean 0.02 eV (1.5% of their mean size) and at most 0.08, and 12 shifts at 6 neutral ones by a mean 0.04 eV (6%) and at most 0.15, at a deep defect in silicon. A cutoff of 600 eV with harder PAW files for the light elements moved 20 shifts by a mean 0.01 eV (0.7%). Like atoms' core levels in the perfect cells differ by up to 0.04 eV, and mostly by under 0.01, so a shift of under 0.1 eV means little. Searching 47 defects again, with three times the random moves, found a state that was over 0.1 eV lower at 5 of their 154 stable charges (3%), all in oxides.", "notes": ["Of the reference Au_Si(-1): In the search for starts, another spin was too close to this closed shell to tell which is lower.", "With one k-point, atoms that should be alike beside a deep defect in silicon can differ in their places and shifts, and the most shifted of them is the one given. ", "Au's PAW file holds its 5s and 5p shells frozen. It wasn't tested, but in our tests on gas molecules such files made W's and Pt's 4f shifts 31 and 4% larger than all-electron ΔSCF's in PySCF.", "In our tests on a few gas molecules, the frozen core of this PAW file for Si made Si 2p shifts about 10% larger than all-electron ΔSCF's in PySCF with bonds to F or Cl, and about 20% with bonds to O."], "lines": [{"line": "Au 4f", "atom": "Au1", "which": "the defect's own Au", "neighbours_in_r²SCAN": "6 Si at 2.45 to 2.46 Å", "against": "the line of Au_Si(-1) in the same crystal", "note": "With the hole in the reference the far atoms feel only part of the charge that they do of a hole in the perfect crystal (66% in r²SCAN and 55% in PBEsol). So some charge may have fallen towards that hole, or another final state may lie close by, and this shift is less sure.", "shift_eV": {"r²SCAN": 1.54, "HSE06": 1.52, "PBEsol": 1.5}, "agreement_between_methods": "The three methods agree on the sign. They span 0.04 eV, or 3% of their mean size.", "parts_in_r²SCAN_eV": {"initial_state": 1.24, "screening": 0.3}, "alignment_and_images_included_in_r²SCAN_eV": 0.48, "reference_sites_in_r²SCAN": [{"neighbours": "4 Si at 2.38 to 2.39 Å"}]}, {"line": "Si 2p", "atom": "Si2", "which": "the Si whose bonds the defect changes most, or one of several such, which is on or near a site of its own, 2.4 Å from the nearest part of the defect", "neighbours_in_r²SCAN": "4 Si at 2.32 to 2.57 Å and 1 Au at 2.45 Å", "against": "the line of Si in the perfect crystal", "shift_eV": {"r²SCAN": 0.6, "HSE06": 0.61, "PBEsol": 0.56}, "agreement_between_methods": "The three methods agree on the sign. They span 0.05 eV, or 8% of their mean size.", "parts_in_r²SCAN_eV": {"initial_state": 0.72, "screening": -0.12}, "alignment_and_images_included_in_r²SCAN_eV": 0.27, "reference_sites_in_r²SCAN": [{"neighbours": "4 Si at 2.36 Å"}]}], "structure_in_r²SCAN": {"shape": "One Au lies between the sites, with 6 Si at 2.45 to 2.46 Å.", "largest_force_eV_per_Å": 0.02, "triplet_above_the_closed_shell_at_this_structure_and_k_point_eV": 0.99, "nearest_and_most_shifted_atoms": {"columns": "atom, x, y and z (Å from the defect's middle), and initial-state shift (eV; Au 4f and Si 2p) from its own site in the perfect crystal, or for one of the defect's own atoms from its reference", "rows": ["Au1 0.000 0.000 0.000 +1.24", "Si2 0.734 -0.746 2.211 +0.72", "Si3 -2.211 -0.746 -0.734 +0.72", "Si4 2.211 0.751 0.731 +0.72", "Si5 -0.732 0.752 -2.212 +0.72", "Si6 -0.747 -2.214 0.746 +0.70", "Si7 0.746 2.217 -0.749 +0.70", "Si8 2.016 -2.014 -2.017 +0.38", "Si9 -2.016 2.018 2.015 +0.38", "Si10 0.676 -3.442 -0.677 +0.30", "Si11 -0.679 0.678 3.444 +0.30", "Si12 -0.676 3.446 0.674 +0.30", "Si13 3.445 -0.674 -0.680 +0.30", "Si14 -3.445 0.679 0.677 +0.30", "Si15 0.679 -0.674 -3.446 +0.30", "Si16 2.125 -2.121 3.452 +0.34"]}, "references": {"Au_Si(-1)": "One Au lies on a 4-fold site of Si, with 4 Si at 2.38 to 2.39 Å."}, "primitive_cell_Å": ["0.0000 2.7221 -2.7221", "-2.7221 -2.7221 0.0000", "0.0000 2.7221 2.7221"], "supercell_matrix": [[-3, -6, -3], [-3, 0, 3], [-3, 0, -3]], "nearest_image_Å": 16.3}, "run_times": ["r²SCAN relaxation in VASP, with core levels and a triplet's single point, 2 runs (216 to 217 atoms): 870 to 964 s each on 16 vCPUs (AMD EPYC).", "r²SCAN relaxation of the perfect cell in VASP, with core levels and Bader charges (216 atoms): 466 s on 16 vCPUs (AMD EPYC).", "r²SCAN single point in VASP, and its Bader charges in critic2 (216 atoms): 447 s on 16 vCPUs (Intel Xeon).", "r²SCAN single points without a core hole and with each, in VASP, from a semilocal warm-up, 3 runs (216 to 217 atoms): 488 to 2,742 s each on 16 vCPUs (AMD EPYC, Intel Xeon).", "HSE06 single point without a core hole, in VASP, from a semilocal warm-up, 3 runs (216 to 217 atoms): 1,123 to 1,409 s each on 16 vCPUs (AMD EPYC).", "HSE06 single point with a core hole, in VASP, from a semilocal warm-up, 4 runs (216 to 217 atoms): 870 to 1,170 s each on 16 vCPUs (AMD EPYC).", "PBEsol single points without a core hole and with each, in VASP, from a semilocal warm-up, 3 runs (216 to 217 atoms): 297 to 810 s each on 16 vCPUs (AMD EPYC, Intel Xeon).", "PBEsol single point without a core hole, in VASP, from a semilocal warm-up (216 atoms): 156 s on 16 vCPUs (AMD EPYC)."]}